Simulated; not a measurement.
{"formula": "AgTcF5", "space_group": "C2/c", "property": "refractive index and optical absorption", "method": {"name": "r²SCAN by independent particles, moved to HSE06's gap, without excitons, local fields, phonons or spin–orbit coupling", "program": "dft", "known_error": "We have no test on magnets, and in our tests on 54 other crystals with direct gaps over 1.2 eV, it missed the refractive index measured below the gap by 3% on average."}, "notes": ["In a magnet one shift for all transitions is crude, and those within an ion's own shell, which colour many such crystals, are missing.", "The onsets share the error of HSE06's gap. In our one test on a magnet of a 4d or 5d metal HSE06's gap was about 2 eV wider than the measured one, and in 44 magnetic insulators of 3d metals it missed by 0.7 eV on average.", "Coordinates of k are in the reciprocal axes of the conventional cell.", "The remaining notes are on the crystal's structure and ground state.", "r²SCAN can choose the wrong magnetic order, or give one to a crystal that really has none."], "caution": "The crystal's structure or ground state is in some doubt; see the notes after the results.", "structure": {"cell": {"a": 8.914, "b": 6.752, "c": 7.844, "beta": 112.26}, "sites": [["Ag", "4e", 0, 0.4822, 0.25], ["Tc", "4a", 0, 0, 0], ["F", "4e", 0, 0.0504, 0.25], ["F", "8f", 0.0572, 0.275, 0.9973], ["F", "8f", 0.2233, 0.0756, 0.6105]], "relaxed_in": "r²SCAN", "starting_structure": "a calculated one from the Alexandria database"}, "values": {"refractive_index_at_long_wavelengths": 1.69, "electronic_permittivity": 2.86, "refractive_index_at_589_nm": 1.74, "refractive_index_at_589_nm_by_polarisation": {"at 7° from c": 1.66, "along b": 1.76, "nearly perpendicular to the bc plane": 1.79}, "birefringence_at_long_wavelengths": 0.115, "birefringence_at_589_nm": 0.129, "abbe_number": 18, "onset_of_direct_absorption_at_1_per_μm_eV": 3.4, "onset_above_band_gap_eV": 0.22, "onset_of_direct_absorption_at_10_per_μm_eV": 4.02, "direct_absorption_at_589_nm_per_μm": 0, "efficiency_of_an_ideal_solar_cell_0.5_μm_thick_by_direct_absorption_percent": 1.9}, "ground_state": {"method": "r²SCAN", "program": "dft", "energy_above_hull_meV_per_atom": 11, "magnetic_order": "antiferromagnetic"}, "notes_on_the_results": {"notes": ["Every transition is moved up by 1.46 eV, which makes the least direct gap 3.23 eV, as in HSE06. The band gap in HSE06 is 3.18 eV, and without phonons nothing is absorbed between the two.", "The transition across r²SCAN's least direct gap, at a point near k = (0.24, 0.26, −0.01), is forbidden or nearly so: its Kane energy 2|p|²/m is under 0.01 eV. No transition at that point up to 3.0 eV higher has a mean Kane energy of 1 eV.", "Some polarisation reaches 1 per μm at 3.37 eV, and at 3.45 eV all of them do, a spread of 0.09 eV. The first polarisation lies along b and the last at 20° from a, 90° apart.", "Up to 10 eV, the mean ε₂, smoothed by 0.1 eV, has peaks of 1.9 at 4.2 eV and 2.7 at 7.7 eV.", "Sunlight (AM1.5G) offers 1.1 mA/cm² above the band gap of 3.18 eV, of which a film 500 nm thick on a mirror, with no reflection at its front, absorbs 0.7 by direct transitions. With only the radiative loss of a perfect absorber with that gap, a film's efficiency would be 1.9%.", "The remaining notes are on the crystal's structure and ground state.", "Another structure of this formula, one built by analogy with a form of AgCoF₅, in space group C2/c too but with its atoms arranged differently, lies 6 meV per atom below the crystal.", "Without a U, the gap in r²SCAN of a compound with moments on an open d shell can be several times too narrow."]}, "run_times": {"this_property": ["HSE06 single point with band energies (14 atoms, 45 k-points, bands at 10 k-points, spin-polarised): 73 s on 16 vCPUs (Intel Xeon).", "r²SCAN single point with independent-particle optics (14 atoms, 192 k-points, 125 bands, k·p interpolation between the k-points, spin-polarised): 1.9 min on 16 vCPUs (Intel Xeon).", "r²SCAN single point with independent-particle optics (14 atoms, 192 k-points, 1 k-point for the optics, 32 empty bands, spin-polarised): 75 s on 16 vCPUs (Intel Xeon).", "Together these used 69 vCPU-minutes."]}}